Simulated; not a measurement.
{"formula": "TaMo2O8", "space_group": "Cm", "property": "band gap and magnetic moments under pressure", "method": {"name": "r²SCAN+U (U = 2.7 eV on Mo), from cells of slightly less and more volume with the shape and atoms relaxed, at 0 K", "program": "dft", "known_error": "In our tests of r²SCAN on nine mostly stiff crystals without moments, the gap's dE/d ln V was on average 1.0 eV from the measured one and its dE/dP 7 meV per GPa, though a soft crystal's error per GPa can be many times that, and those tests say nothing of a magnet's slopes."}, "notes": ["The slopes leave out spin–orbit coupling, which can change them.", "The remaining notes are on the crystal's structure and ground state.", "The gap in r²SCAN+U may be too narrow, but a U on Mo or W can also open a gap in a crystal that is really a metal.", "r²SCAN+U can choose the wrong magnetic order, or give one to a crystal that really has none.", "A U can give moments to a compound with one d electron that really has none, as it does the metal SrVO₃, and VO₂, whose ions really pair."], "caution": "Some of these results are doubtful; see the notes after them.", "values": {"gap_slope_with_pressure_meV_per_GPa": -63.7, "gap_slope_with_log_volume_eV": 0.96, "least_direct_gap_slope_with_log_volume_eV": 0.91, "log_moment_slope_with_log_volume": 0.08, "hydrostatic_bulk_modulus_GPa": 15.0}, "structure": {"cell": {"a": 9.423, "b": 5.896, "c": 6.397, "beta": 96.24}, "sites": [["Ta", "2a", 0, 0, 0], ["Mo", "2a", 0.3617, 0, 0.3067], ["Mo", "2a", 0.6281, 0, 0.7107], ["O", "2a", 0.175, 0, 0.2404], ["O", "2a", 0.4055, 0, 0.5822], ["O", "2a", 0.6746, 0, 0.463], ["O", "2a", 0.8196, 0, 0.8572], ["O", "4b", 0.0837, 0.2287, 0.8494], ["O", "4b", 0.4309, 0.2476, 0.1986]], "relaxed_in": "r²SCAN+U (U = 2.7 eV on Mo)", "starting_structure": "a calculated one from the Alexandria database"}, "ground_state": {"method": "r²SCAN+U", "program": "dft", "energy_above_hull_meV_per_atom": 44, "band_gap_eV": 1.67, "band_gap_with_spin_orbit_eV": 1.66, "magnetic_order": "antiferromagnetic"}, "notes_on_the_results": {"notes": ["With 2% less and more volume (steps of 0.02 in ln V), and the shape and atoms relaxed, in the same magnetic order, the pressure changes by +0.27 and −0.33 GPa, which is a bulk modulus of 15.0 GPa. Each 1% of volume changes a by 0.08%, b by −0.01% and c by 0.98%, and the angles too.", "The r²SCAN+U gap changes by −18 meV when squeezed and by +20 meV when stretched, so dE/d ln V is 0.96 eV and dE/dP is −63.7 meV per GPa.", "The least direct gap changes by −16 meV when squeezed and by +21 meV when stretched, so its dE/d ln V is 0.91 eV and its dE/dP is −60.8 meV per GPa.", "The integral of the spin density's size, which is 0.10 μB per atom, changes by −0.08% when squeezed and by +0.25% when stretched, so d ln m/d ln V is 0.08.", "Its elastic constants didn't settle whether the structure is mechanically stable, and these results are for it with its symmetry kept.", "A slope of under 1 eV in the volume is within the method's error, so even its sign is unsure."]}, "run_times": {"this_property": ["r²SCAN+U relaxation in a fixed cell, 9 runs (22 atoms, 120 k-points, spin-polarised): from 50 s (6 steps) to 2.0 min (8 steps) on 16 vCPUs (AMD EPYC), summing to 11 min.", "r²SCAN+U single point with band energies, 3 runs (22 atoms, 120 k-points, spin-polarised): from 32 s (bands at 44 k-points) to 53 s (bands at 37 k-points) on 16 vCPUs (AMD EPYC), summing to 2.2 min.", "Together these used 3.6 vCPU-hours."]}}